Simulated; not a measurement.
{"formula": "C7H3AgN2O2S", "space_group": "P2_1/c", "property": "electric field gradients and quadrupole couplings", "method": {"name": "r²SCAN+rVV10", "program": "dft", "known_error": "In our tests on 74 crystals, 83 quadrupole couplings of various elements lay typically 10% from the measured ones, and within 25% four times in five, though small ones can be far off."}, "notes": ["The gradients are for atoms at rest. Vzz is the tensor's principal value of largest size. A coupling is the size of eQVzz/h, for the isotope's tabulated quadrupole moment Q (Stone, IAEA, INDC(NDS)-0833, 2021). A site's number counts its element's sites in the structure's order.", "Our tests had no ²H, and no ¹⁴N in a molecule. Where water or a CH₃, NH₃ or NH₄ group turns, a measured coupling is an average, and can be far smaller.", "The remaining notes are on the crystal's structure and ground state.", "r²SCAN+rVV10 puts Cu's and Ag's filled d levels too high, so such a compound's gap is typically 0.6 to 1.1 eV too narrow, and can close."], "caution": "Some of these results are doubtful; see the notes after them.", "values": {"sites": {"Ag": {"Vzz_1e21_V_per_m2": 10.9, "asymmetry": 0.29}, "C1": {"Vzz_1e21_V_per_m2": 3.42, "asymmetry": 0.18}, "C2": {"Vzz_1e21_V_per_m2": 3.34, "asymmetry": 0.38}, "C3": {"Vzz_1e21_V_per_m2": 3.06, "asymmetry": 0.12}, "C4": {"Vzz_1e21_V_per_m2": 2.08, "asymmetry": 0.54}, "C5": {"Vzz_1e21_V_per_m2": -2.41, "asymmetry": 0.48}, "C6": {"Vzz_1e21_V_per_m2": -2.2, "asymmetry": 0.3}, "C7": {"Vzz_1e21_V_per_m2": 3.74, "asymmetry": 0.1}, "O1": {"Vzz_1e21_V_per_m2": -9.86, "asymmetry": 0.81, "isotope": "17O", "quadrupole_coupling_size_MHz": 6.11, "highest_NQR_line_MHz": 1.67}, "O2": {"Vzz_1e21_V_per_m2": -12.6, "asymmetry": 0.5, "isotope": "17O", "quadrupole_coupling_size_MHz": 7.78, "highest_NQR_line_MHz": 2.23}, "N1": {"Vzz_1e21_V_per_m2": -7.22, "asymmetry": 0.57, "Vzz_axis": "at 54° to its shortest bond (to N)", "isotope": "14N", "quadrupole_coupling_size_MHz": 3.57, "highest_NQR_line_MHz": 3.18}, "N2": {"Vzz_1e21_V_per_m2": -7.85, "asymmetry": 0.2, "Vzz_axis": "at 70° to its shortest bond (to N)", "isotope": "14N", "quadrupole_coupling_size_MHz": 3.88, "highest_NQR_line_MHz": 3.1}, "H1": {"Vzz_1e21_V_per_m2": 2.71, "asymmetry": 0.06, "isotope": "2H", "quadrupole_coupling_size_MHz": 0.187, "highest_NQR_line_MHz": 0.143}, "H2": {"Vzz_1e21_V_per_m2": 2.79, "asymmetry": 0.07, "isotope": "2H", "quadrupole_coupling_size_MHz": 0.193, "highest_NQR_line_MHz": 0.148}, "H3": {"Vzz_1e21_V_per_m2": 2.83, "asymmetry": 0.03, "isotope": "2H", "quadrupole_coupling_size_MHz": 0.196, "highest_NQR_line_MHz": 0.148}, "S": {"Vzz_1e21_V_per_m2": 19.4, "asymmetry": 0.5, "isotope": "33S", "quadrupole_coupling_size_MHz": 32.6, "highest_NQR_line_MHz": 16.9}}}, "structure": {"cell": {"a": 5.607, "b": 14.731, "c": 8.632, "beta": 96.2}, "sites": [["Ag", "4e", 0.2255, 0.0451, 0.0537], ["C", "4e", 0.1556, 0.5988, 0.2718], ["C", "4e", 0.3126, 0.2173, 0.4971], ["C", "4e", 0.3211, 0.125, 0.4732], ["C", "4e", 0.3386, 0.6398, 0.1799], ["C", "4e", 0.3476, 0.7338, 0.1574], ["C", "4e", 0.4779, 0.2282, 0.929], ["C", "4e", 0.5086, 0.5874, 0.1162], ["O", "4e", 0.0258, 0.6539, 0.3374], ["O", "4e", 0.1422, 0.5137, 0.2797], ["N", "4e", 0.3428, 0.6009, 0.6341], ["N", "4e", 0.4899, 0.1357, 0.9375], ["H", "4e", 0.1833, 0.2487, 0.5649], ["H", "4e", 0.196, 0.0808, 0.5242], ["H", "4e", 0.5046, 0.5149, 0.1368], ["S", "4e", 0.1793, 0.6801, 0.7201]], "relaxed_in": "r²SCAN+rVV10", "starting_structure": "a measured one from the Crystallography Open Database"}, "ground_state": {"method": "r²SCAN+rVV10", "program": "dft", "energy_above_hull_meV_per_atom": 300, "magnetic_order": "none"}, "notes_on_the_results": {"notes": ["By Löwdin's projections, N1's p orbital along the axis of Vzz holds 1.49 electrons, and the two across it 1.14 each on average; N2's p orbital along the axis of Vzz holds 1.52 electrons, and the two across it 1.11 each on average. These counts move charge from anions to cations, so they compare only between sites with like neighbours, and to about 0.03 electron. In our tests such counts followed large changes of a gradient, but not always those of about 10%.", "Where the asymmetry is near 1, Vzz's sign and axis say little."]}, "run_times": {"this_property": ["r²SCAN+rVV10 single point with electric field gradients (64 atoms, 56 k-points): 30 s on 16 vCPUs (AMD EPYC).", "r²SCAN+rVV10 single point (64 atoms, 56 k-points): 50 s on 16 vCPUs (AMD EPYC).", "Together these used 21 vCPU-minutes."]}}